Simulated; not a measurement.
{"material": "amorphous Al₆₈Ti₂₂Si₁₀ oxide", "family": "silicate glasses and oxynitrides", "design": {"base": "Al", "second": "Ti", "second_percent": 22, "third": "Si", "third_percent": 10, "fourth": null, "fourth_percent": 0, "nitrogen": 0}, "nominal_atomic_percent": {"Al": 25.56, "O": 62.41, "Si": 3.76, "Ti": 8.27}, "method": "One cell of this glass, which learned potentials quenched from the melt and DFT then relaxed. One cell's values scatter about the glass's. Springs kept the hot anions from pairing. So fast a quench leaves more disorder than a real glass has, and the composition may really crystallise or unmix. VASP then calculated the cells in r²SCAN+rVV10 at one k-point, without spin. A cell counts as relaxed if no force is over 0.15 eV/Å. A learned potential proposes how the ions follow a strain or a field, and directions in which it slides are pinned. That can leave one cell's modulus a fifth too high. The moduli are Voigt's averages, an upper bound. Neighbours are counted within 1.32 times the cation's usual distance to its three nearest anions, and their means are over the cations. The mean bond length averages each kind of bond's median. The formation energy is from the elements' crystals and molecules, whose runs had their own cutoff and k-meshes, with no correction. The electrons' responses are plain r²SCAN's. The spectrum is of independent electrons on a finer mesh, with the empty bands raised by HSE06's shift. Tauc's line is fitted where α is 30,000 to 200,000 per cm, and no gap is given where it ends well below the cells' lowest transitions. The index is at 633 nm, from ε∞ in a finite field, with that spectrum's dispersion.", "check_against_measurements": {"summary": "Against measurements on dense films and bulk glasses of oxides and oxynitrides, this method's mean error, and its root-mean-square error in a change, were: density 1% low and 5% (45 cases); Young's modulus 18% low and 21% (29 cases); index 1% high and 3% (34 cases); dielectric constant κ 3% low and 37% (76 cases); Tauc gap 13% low and 23% (31 cases, and 1 with no value). Over amorphous materials of all sorts, they were 1% high and 2% for 50 bond lengths, and 1% high and 13% for 53 coordination numbers. No formation energy or thermal conductivity was compared.", "properties": {"density": {"bar": "met", "least_change_taken_as_resolved": "12%"}, "Young's modulus": {"bar": "missed, with an error in a change of 21% (23% among films), against a bar of 11% and 64% for predicting no change", "least_change_taken_as_resolved": "26%"}, "refractive index": {"bar": "missed, with an error in a change of 4.1% among films, against a bar of 3.5% and 19% for predicting no change", "least_change_taken_as_resolved": "7%"}, "dielectric constant κ": {"bar": "missed, with an error in a change of 37% (45% among films), against a bar of 15% and 90% for predicting no change", "least_change_taken_as_resolved": "57%"}, "Tauc gap": {"bar": "missed, with an error in a change of 23%, against a bar of 9% and 39% for predicting no change", "least_change_taken_as_resolved": "26%"}, "mean bond length": {"bar": "missed, with an error in a change of 2.7% among films, against a bar of 2% and 22% for predicting no change", "least_change_taken_as_resolved": "4%"}, "mean coordination number": {"bar": "missed, with an error in a change of 13% (15% among films), against a bar of 10% and 69% for predicting no change", "least_change_taken_as_resolved": "17%"}}}, "atoms_in_the_cell": {"Al": 26, "O": 63, "Si": 4, "Ti": 8}, "density_g_per_cm3": 3.414, "youngs_modulus_gpa": 139.696, "mean_coordination": 4.868, "mean_bond_length_angstrom": 1.835, "formation_energy_ev_per_atom": -3.205, "static_dielectric_constant": 13.029, "refractive_index": 1.864, "tauc_gap_ev": 4.236, "bulk_modulus_gpa": 120.491, "shear_modulus_gpa": 53.451, "electronic_dielectric_constant": 3.369, "hse06_gap_between_levels_at_gamma_ev": 3.758, "failures": [], "structure_from_the_learned_potential": {"cubic_cell_side_angstrom": 10.237, "positions_angstrom": {"Al": [[7.692, 3.444, 8.301], [8.746, 2.866, 1.829], [2.115, 8.356, 7.456], [9.389, 0.529, 3.334], [10.013, 7.936, 9.541], [3.429, 5.067, 1.178], [6.115, 4.539, 6.138], [2.706, 8.12, 1.765], [1.849, 9.453, 4.34], [2.178, 6.036, 4.213], [5.632, 7.62, 1.03], [7.075, 8.925, 8.288], [8.779, 7.347, 6.877], [2.112, 1.084, 6.284], [1.374, 9.99, 10.149], [8.618, 0.742, 9.256], [7.121, 0.346, 1.169], [2.981, 4.161, 6.372], [8.185, 5.45, 0.526], [9.418, 0.05, 6.453], [4.766, 10.039, 3.141], [8.422, 7.993, 2.242], [0.471, 2.645, 7.89], [9.982, 7.799, 4.409], [4.553, 2.486, 4.934], [7.707, 2.276, 5.102]], "O": [[8.465, 9.77, 2.124], [9.051, 2.314, 8.484], [9.756, 8.584, 6.087], [8.142, 0.022, 7.605], [2.129, 3.658, 1.699], [5.428, 7.165, 2.944], [5.868, 5.559, 7.586], [0.207, 9.429, 3.69], [3.128, 9.306, 3.061], [7.11, 7.945, 6.514], [0.52, 0.957, 7.153], [0.942, 7.225, 8.249], [3.987, 8.45, 0.595], [3.722, 7.703, 7.818], [4.403, 0.747, 9.454], [5.834, 1.782, 1.035], [10.124, 3.407, 5.14], [2.076, 2.754, 7.004], [7.225, 4.109, 1.599], [4.631, 4.359, 2.297], [7.673, 2.239, 3.247], [8.068, 8.025, 4.022], [5.507, 9.719, 7.503], [3.808, 5.86, 4.873], [5.907, 9.453, 1.931], [8.845, 0.899, 5.02], [9.59, 4.377, 1.376], [9.84, 7.003, 2.72], [1.65, 1.154, 4.52], [7.91, 4.871, 9.196], [2.716, 6.408, 2.373], [9.746, 6.494, 0.267], [7.375, 7.027, 1.187], [6.423, 5.945, 5.008], [10.163, 2.034, 2.697], [6.246, 1.446, 5.643], [9.374, 6.123, 5.7], [6.184, 2.662, 8.792], [9.981, 9.779, 9.56], [8.388, 1.614, 0.651], [3.91, 1.065, 5.99], [4.719, 5.983, 0.273], [1.254, 3.333, 9.417], [5.875, 3.722, 4.313], [2.195, 9.463, 6.108], [7.592, 3.57, 6.436], [1.288, 8.488, 0.819], [1.926, 1.21, 0.597], [5.346, 9.38, 4.82], [8.535, 7.759, 8.539], [1.634, 5.31, 5.87], [0.951, 4.943, 3.478], [7.212, 9.939, 9.79], [5.792, 7.901, 9.267], [1.96, 5.644, 0.192], [2.396, 9.556, 8.763], [4.639, 3.611, 6.393], [3.813, 3.136, 10.163], [3.053, 5.175, 8.045], [1.53, 7.603, 4.524], [0.031, 4.451, 7.558], [2.933, 3.353, 4.559], [4.796, 1.546, 3.384]], "Si": [[2.231, 2.741, 0.35], [5.303, 0.233, 6.106], [5.116, 2.138, 9.821], [0.076, 4.808, 5.947]], "Ti": [[1.417, 5.342, 8.741], [6.506, 7.777, 4.823], [0.59, 5.652, 1.731], [4.265, 9.234, 9.092], [4.736, 6.317, 8.625], [5.078, 5.548, 3.694], [1.261, 2.92, 3.798], [6.003, 3.043, 2.467]]}}, "structure_relaxed_by_dft": {"cubic_cell_side_angstrom": 10.235, "positions_angstrom": {"Al": [[7.686, 3.433, 8.299], [8.75, 2.873, 1.824], [2.114, 8.356, 7.446], [9.405, 0.533, 3.336], [9.981, 7.919, 9.501], [3.438, 5.043, 1.184], [6.113, 4.551, 6.134], [2.72, 8.112, 1.776], [1.857, 9.452, 4.33], [2.196, 6.033, 4.216], [5.64, 7.627, 1.019], [7.063, 8.921, 8.276], [8.743, 7.342, 6.842], [2.107, 1.084, 6.271], [1.366, 9.957, 10.166], [8.614, 0.729, 9.25], [7.114, 0.353, 1.162], [2.973, 4.146, 6.406], [8.186, 5.448, 0.521], [9.409, 0.048, 6.446], [4.773, 10.05, 3.141], [8.404, 8.018, 2.25], [0.473, 2.627, 7.905], [9.987, 7.799, 4.405], [4.551, 2.497, 4.94], [7.714, 2.285, 5.11]], "O": [[8.444, 9.794, 2.146], [9.042, 2.3, 8.471], [9.74, 8.581, 6.077], [8.136, 0.013, 7.599], [2.148, 3.607, 1.744], [5.457, 7.183, 2.942], [5.851, 5.585, 7.564], [0.213, 9.427, 3.687], [3.143, 9.303, 3.063], [7.081, 7.956, 6.494], [0.517, 0.943, 7.147], [0.949, 7.221, 8.244], [3.986, 8.438, 0.59], [3.712, 7.697, 7.828], [4.394, 0.746, 9.47], [5.837, 1.793, 1.038], [10.141, 3.405, 5.122], [2.075, 2.738, 7.018], [7.22, 4.119, 1.592], [4.638, 4.358, 2.309], [7.68, 2.283, 3.259], [8.073, 8.029, 4.029], [5.49, 9.716, 7.508], [3.834, 5.893, 4.862], [5.899, 9.463, 1.918], [8.844, 0.902, 5.015], [9.586, 4.391, 1.4], [9.825, 7.02, 2.704], [1.66, 1.159, 4.502], [7.914, 4.856, 9.193], [2.741, 6.4, 2.377], [9.759, 6.467, 0.224], [7.39, 7.037, 1.177], [6.443, 5.945, 4.994], [10.161, 2.034, 2.693], [6.25, 1.455, 5.645], [9.383, 6.12, 5.691], [6.169, 2.667, 8.784], [9.971, 9.753, 9.563], [8.386, 1.618, 0.642], [3.908, 1.078, 5.99], [4.719, 5.974, 0.275], [1.239, 3.311, 9.441], [5.87, 3.732, 4.324], [2.201, 9.464, 6.097], [7.591, 3.576, 6.439], [1.295, 8.463, 0.841], [1.927, 1.176, 0.62], [5.344, 9.393, 4.814], [8.513, 7.739, 8.511], [1.653, 5.305, 5.86], [0.955, 4.958, 3.469], [7.206, 9.931, 9.788], [5.788, 7.9, 9.266], [1.962, 5.608, 0.221], [2.387, 9.549, 8.767], [4.636, 3.623, 6.399], [3.798, 3.139, 10.175], [3.024, 5.166, 8.067], [1.534, 7.598, 4.507], [0.053, 4.435, 7.553], [2.934, 3.363, 4.566], [4.81, 1.56, 3.387]], "Si": [[2.219, 2.713, 0.375], [5.301, 0.243, 6.11], [5.106, 2.143, 9.826], [0.09, 4.803, 5.939]], "Ti": [[1.388, 5.346, 8.769], [6.491, 7.785, 4.798], [0.579, 5.685, 1.739], [4.258, 9.234, 9.093], [4.721, 6.317, 8.63], [5.097, 5.56, 3.682], [1.283, 2.93, 3.757], [6.015, 3.046, 2.48]]}}, "run_times": ["melt and quench on the learned potential PET-MAD-S 1.6 (with VASP's single points, to correct its pressure), 6 runs (101 to 104 atoms): 3,014 to 10,109 s each on 4 vCPUs (AMD EPYC, Intel Xeon).", "r²SCAN+rVV10 relaxation in VASP, 6 runs (101 to 104 atoms): 365 to 1,616 s each on 16 vCPUs (AMD EPYC).", "r²SCAN response to a field in VASP, 4 runs (101 atoms): 551 to 1,311 s each on 16 vCPUs (AMD EPYC, Intel Xeon).", "r²SCAN+rVV10 force constants in VASP, 4 runs (101 atoms): 453 to 681 s each on 16 vCPUs (AMD EPYC).", "r²SCAN+rVV10 elastic constants in VASP, 6 runs (101 to 104 atoms): 713 to 1,171 s each on 16 vCPUs (AMD EPYC, Intel Xeon).", "HSE06 levels in VASP, 4 runs (101 atoms): 119 to 214 s each on 16 vCPUs (AMD EPYC, Intel Xeon).", "r²SCAN optical spectrum in VASP, 4 runs (101 atoms): 401 to 751 s each on 16 vCPUs (AMD EPYC, Intel Xeon)."]}